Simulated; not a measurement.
{"material": "amorphous Hf₅₄Si₃₀Lu₁₆ oxide", "family": "amorphous high-κ oxides", "design": {"base": "Hf", "second": "Si", "second_percent": 30, "third": "Lu", "third_percent": 16, "fourth": null, "fourth_percent": 0, "nitrogen": 0}, "nominal_atomic_percent": {"Hf": 18.49, "Lu": 5.48, "O": 65.75, "Si": 10.27}, "method": "One cell of this glass, which learned potentials quenched from the melt and DFT then relaxed. One cell's values scatter about the glass's. Springs kept the hot anions from pairing. So fast a quench leaves more disorder than a real glass has, and the composition may really crystallise or unmix. VASP then calculated the cells in r²SCAN+rVV10 at one k-point, without spin. A cell counts as relaxed if no force is over 0.15 eV/Å. A learned potential proposes how the ions follow a strain or a field, and directions in which it slides are pinned. That can leave one cell's modulus a fifth too high. The moduli are Voigt's averages, an upper bound. Neighbours are counted within 1.32 times the cation's usual distance to its three nearest anions, and their means are over the cations. The mean bond length averages each kind of bond's median. The formation energy is from the elements' crystals and molecules, whose runs had their own cutoff and k-meshes, with no correction. The electrons' responses are plain r²SCAN's. The spectrum is of independent electrons on a finer mesh, with the empty bands raised by HSE06's shift. Tauc's line is fitted where α is 30,000 to 200,000 per cm, and no gap is given where it ends well below the cells' lowest transitions. The index is at 633 nm, from ε∞ in a finite field, with that spectrum's dispersion.", "check_against_measurements": {"summary": "Against measurements on dense films and bulk glasses of oxides and oxynitrides, this method's mean error, and its root-mean-square error in a change, were: density 1% low and 5% (45 cases); Young's modulus 18% low and 21% (29 cases); index 1% high and 3% (34 cases); dielectric constant κ 3% low and 37% (76 cases); Tauc gap 13% low and 23% (31 cases, and 1 with no value). Over amorphous materials of all sorts, they were 1% high and 2% for 50 bond lengths, and 1% high and 13% for 53 coordination numbers. No formation energy or thermal conductivity was compared.", "properties": {"density": {"bar": "met", "least_change_taken_as_resolved": "12%"}, "Young's modulus": {"bar": "missed, with an error in a change of 21% (23% among films), against a bar of 11% and 64% for predicting no change", "least_change_taken_as_resolved": "26%"}, "refractive index": {"bar": "missed, with an error in a change of 4.1% among films, against a bar of 3.5% and 19% for predicting no change", "least_change_taken_as_resolved": "7%"}, "dielectric constant κ": {"bar": "missed, with an error in a change of 37% (45% among films), against a bar of 15% and 90% for predicting no change", "least_change_taken_as_resolved": "57%"}, "Tauc gap": {"bar": "missed, with an error in a change of 23%, against a bar of 9% and 39% for predicting no change", "least_change_taken_as_resolved": "26%"}, "mean bond length": {"bar": "missed, with an error in a change of 2.7% among films, against a bar of 2% and 22% for predicting no change", "least_change_taken_as_resolved": "4%"}, "mean coordination number": {"bar": "missed, with an error in a change of 13% (15% among films), against a bar of 10% and 69% for predicting no change", "least_change_taken_as_resolved": "17%"}}}, "atoms_in_the_cell": {"Hf": 19, "Lu": 6, "O": 67, "Si": 10}, "density_g_per_cm3": 7.288, "youngs_modulus_gpa": 112.513, "mean_coordination": 5.6, "mean_bond_length_angstrom": 2.043, "formation_energy_ev_per_atom": -3.476, "bulk_modulus_gpa": 93.481, "shear_modulus_gpa": 43.294, "failures": [], "structure_from_the_learned_potential": {"cubic_cell_side_angstrom": 10.979, "positions_angstrom": {"Hf": [[1.483, 8.569, 9.19], [4.006, 5.816, 8.935], [9.199, 6.278, 10.893], [10.94, 8.527, 2.348], [8.508, 0.288, 2.561], [3.95, 8.636, 3.353], [5.578, 5.977, 0.915], [3.861, 9.114, 0.301], [0.263, 5.968, 7.696], [8.355, 5.463, 4.712], [0.582, 3.572, 10.301], [2.118, 4.202, 5.405], [9.004, 8.846, 8.463], [5.611, 8.806, 8.609], [5.231, 3.954, 6.273], [10.017, 10.814, 5.303], [5.683, 3.067, 10.086], [3.076, 7.347, 6.314], [1.406, 5.896, 2.141]], "Lu": [[7.121, 8.282, 2.529], [7.288, 8.884, 5.731], [5.162, 0.38, 5.573], [9.877, 0.677, 9.944], [10.899, 2.904, 2.911], [2.666, 0.412, 9.009]], "O": [[10.844, 8.794, 4.56], [4.582, 4.73, 10.653], [10.873, 5.335, 9.545], [8.079, 10.769, 4.555], [9.239, 9.416, 6.484], [5.818, 9.955, 7.026], [0.419, 1.627, 0.401], [7.304, 8.002, 7.891], [9.052, 9.278, 2.359], [10.874, 6.933, 1.066], [2.696, 0.171, 0.114], [1.458, 2.222, 8.861], [10.255, 0.783, 3.489], [1.354, 10.898, 5.042], [6.771, 3.99, 0.772], [5.788, 5.704, 2.932], [3.356, 9.173, 5.25], [1.258, 4.658, 3.661], [4.995, 7.908, 1.679], [4.048, 4.157, 4.415], [4.629, 7.372, 7.563], [3.402, 5.362, 6.605], [10.162, 1.539, 6.39], [3.28, 0.249, 6.891], [5.838, 1.365, 0.112], [7.861, 7.371, 4.328], [8.287, 5.181, 9.427], [2.254, 8.004, 10.928], [2.406, 4.417, 9.164], [9.795, 2.811, 9.5], [0.53, 10.136, 1.327], [6.615, 10.485, 1.951], [1.143, 4.153, 1.101], [7.286, 2.759, 9.014], [8.555, 10.657, 8.788], [9.757, 3.677, 4.773], [1.434, 2.417, 4.649], [9.504, 4.319, 0.847], [1.228, 6.577, 5.694], [8.295, 0.301, 0.388], [3.901, 6.769, 4.449], [9.119, 8.132, 10.305], [3.991, 2.193, 9.167], [1.885, 7.803, 2.845], [8.585, 2.324, 2.18], [2.13, 6.784, 8.238], [0.646, 10.38, 9.272], [3.431, 9.923, 2.049], [5.748, 9.166, 4.145], [3.457, 5.574, 2.108], [1.781, 9.042, 7.062], [7.46, 6.708, 0.943], [10.774, 7.778, 8.307], [10.532, 6.567, 3.506], [8.137, 4.724, 2.954], [5.902, 9.818, 10.47], [0.493, 4.042, 6.731], [3.123, 2.974, 6.818], [1.702, 1.247, 2.501], [3.526, 9.418, 9.169], [4.939, 7.236, 10.147], [9.014, 3.872, 7.258], [6.741, 5.035, 5.684], [5.888, 2.195, 6.051], [3.671, 0.82, 4.204], [5.239, 4.397, 8.261], [9.823, 6.476, 6.07]], "Si": [[10.1, 3.148, 6.267], [8.163, 3.81, 1.638], [2.815, 3.039, 8.394], [2.141, 1.094, 4.067], [2.392, 10.173, 6.099], [8.562, 3.708, 8.832], [10.827, 7.203, 4.958], [1.422, 0.475, 1.068], [6.663, 0.017, 0.384], [4.317, 5.483, 3.499]]}}, "structure_relaxed_by_dft": {"cubic_cell_side_angstrom": 10.97, "positions_angstrom": {"Hf": [[1.472, 8.56, 9.187], [3.996, 5.826, 8.927], [9.207, 6.27, 10.879], [10.926, 8.505, 2.357], [8.504, 0.273, 2.554], [3.924, 8.609, 3.338], [5.57, 5.978, 0.9], [3.856, 9.12, 0.303], [0.311, 5.948, 7.707], [8.368, 5.43, 4.714], [0.526, 3.586, 10.322], [2.127, 4.216, 5.401], [9.016, 8.828, 8.451], [5.621, 8.795, 8.621], [5.22, 3.949, 6.286], [10.018, 10.802, 5.289], [5.648, 3.078, 10.081], [3.094, 7.354, 6.319], [1.425, 5.889, 2.147]], "Lu": [[7.106, 8.246, 2.543], [7.299, 8.853, 5.74], [5.211, 0.354, 5.526], [9.85, 0.7, 9.882], [10.89, 2.904, 2.884], [2.65, 0.42, 8.972]], "O": [[10.848, 8.775, 4.56], [4.546, 4.738, 10.649], [10.861, 5.368, 9.569], [8.063, 10.739, 4.556], [9.27, 9.409, 6.488], [5.793, 9.921, 7.02], [0.367, 1.623, 0.42], [7.315, 7.98, 7.904], [9.041, 9.252, 2.361], [10.864, 6.903, 1.089], [2.667, 0.176, 0.105], [1.401, 2.234, 8.872], [10.246, 0.767, 3.48], [1.36, 10.894, 5.019], [6.768, 4.004, 0.758], [5.818, 5.743, 2.934], [3.342, 9.161, 5.227], [1.268, 4.663, 3.669], [4.974, 7.905, 1.665], [4.065, 4.155, 4.429], [4.642, 7.367, 7.568], [3.403, 5.362, 6.628], [10.177, 1.525, 6.394], [3.291, 0.26, 6.863], [5.819, 1.373, 0.113], [7.903, 7.343, 4.337], [8.278, 5.203, 9.388], [2.257, 7.984, 10.927], [2.349, 4.455, 9.139], [9.758, 2.841, 9.45], [0.525, 10.12, 1.345], [6.6, 10.482, 1.968], [1.147, 4.144, 1.118], [7.246, 2.767, 8.994], [8.475, 10.622, 8.794], [9.755, 3.653, 4.756], [1.447, 2.429, 4.651], [9.513, 4.276, 0.793], [1.25, 6.563, 5.705], [8.282, 0.299, 0.391], [3.892, 6.75, 4.456], [9.213, 8.129, 10.297], [3.932, 2.229, 9.195], [1.898, 7.795, 2.847], [8.564, 2.315, 2.178], [2.156, 6.807, 8.239], [0.621, 10.379, 9.238], [3.413, 9.925, 2.056], [5.739, 9.11, 4.155], [3.481, 5.565, 2.118], [1.79, 9.048, 7.064], [7.459, 6.717, 0.915], [10.789, 7.76, 8.256], [10.545, 6.546, 3.513], [8.183, 4.738, 2.92], [5.884, 9.813, 10.479], [0.486, 4.033, 6.725], [3.101, 2.981, 6.829], [1.693, 1.255, 2.497], [3.517, 9.408, 9.165], [4.955, 7.239, 10.141], [8.969, 3.854, 7.209], [6.724, 5.024, 5.657], [5.892, 2.189, 6.075], [3.69, 0.851, 4.186], [5.234, 4.402, 8.272], [9.833, 6.431, 6.075]], "Si": [[10.097, 3.136, 6.258], [8.166, 3.8, 1.617], [2.754, 3.061, 8.398], [2.153, 1.109, 4.06], [2.398, 10.169, 6.082], [8.516, 3.723, 8.788], [10.83, 7.18, 4.973], [1.398, 0.477, 1.071], [6.644, 0.027, 0.396], [4.35, 5.479, 3.509]]}}, "run_times": ["melt and quench on the learned potential PET-MAD-S 1.6 (with VASP's single points, to correct its pressure), 6 runs (99 to 102 atoms): 6,310 to 11,620 s each on 4 vCPUs (AMD EPYC).", "r²SCAN+rVV10 relaxation in VASP, 6 runs (99 to 102 atoms): 856 to 3,998 s each on 16 vCPUs (AMD EPYC, Intel Xeon).", "r²SCAN response to a field in VASP, 4 runs (99 to 102 atoms): 1,608 to 3,394 s each on 16 vCPUs (AMD EPYC, Intel Xeon).", "r²SCAN+rVV10 force constants in VASP, 4 runs (99 to 102 atoms): 548 to 1,101 s each on 16 vCPUs (AMD EPYC, Intel Xeon).", "r²SCAN+rVV10 elastic constants in VASP, 6 runs (99 to 102 atoms): 895 to 2,614 s each on 16 vCPUs (AMD EPYC, Intel Xeon).", "HSE06 levels in VASP, 4 runs (99 to 102 atoms): 191 to 416 s each on 16 vCPUs (AMD EPYC, Intel Xeon).", "r²SCAN optical spectrum in VASP, 4 runs (99 to 102 atoms): 502 to 800 s each on 16 vCPUs (AMD EPYC, Intel Xeon)."]}